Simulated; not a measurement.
{"series": "Defects on Ge's site in Ge, at a charge of −3, as scatterers of heat", "what_changes": "the guest", "about": "These values are gathered from the members' own records, and the series may have further members that aren't given here. A pair of members is compared in the methods that have both. The methods disagree on it if two put it in opposite orders, each by more than any stated margin, and it's otherwise too close to tell if one is within that margin. Signs are counted likewise. A percentage is null where the mean size is within the margin. Agreement between methods doesn't show that they're right.", "quantities": [{"quantity": "the thermal resistivity that 1e20 defects per cm³ add at 300 K, in m K/kW", "methods_and_checks": ["Each value is from VASP's force constants in that method, our T-matrix for one defect, and phono3py's Boltzmann equation, with our own sum over the three lowest branches. HSE06 and PBEsol take part of their force constants from r²SCAN, so the three aren't independent. Scattering by free carriers is left out, and for dopants that give them the measured added resistivity is typically four times r²SCAN's. For other impurities r²SCAN's is typically off by a factor of 1.6, either way. Both missed our pass mark of 1.5. Defects nearly always lower the conductivity, so the tally of signs says little here."], "members": [{"member": "H", "note": "It's rough in every method, for a reason that its own record gives. In r²SCAN the guest has moved 1.0 Å off the site of the Ge that it replaces, so it isn't a plain substitution, and is more like an interstitial beside a vacancy.", "r²SCAN": 34.6, "HSE06": 26.4, "PBEsol": 57.1}, {"member": "Li", "r²SCAN": 23.0, "HSE06": 22.0, "PBEsol": 32.7}, {"member": "Na", "note": "It's rough in every method, for a reason that its own record gives. In r²SCAN the guest has moved 1.1 Å off the site of the Ge that it replaces, so it isn't a plain substitution, and is more like an interstitial beside a vacancy.", "r²SCAN": 27.5, "HSE06": 25.8, "PBEsol": 34.2}, {"member": "Cu", "r²SCAN": 9.1, "HSE06": 10.1, "PBEsol": 12.3}], "agreement": {"all methods": {"on_each_member's_sign": {"agree": 4, "disagree": 0}, "on_each_pair's_order": {"agree": 6, "disagree": 0}}, "HSE06 against r²SCAN": {"on_each_member's_sign": {"agree": 4, "disagree": 0}, "on_each_pair's_order": {"agree": 6, "disagree": 0}, "mean_difference": -2.48, "mean_absolute_difference_as_percent_of_the_mean_size": 12.6, "mean_absolute_difference_in_changes_between_members_as_percent_of_their_mean_size": 34.9}, "PBEsol against r²SCAN": {"on_each_member's_sign": {"agree": 4, "disagree": 0}, "on_each_pair's_order": {"agree": 6, "disagree": 0}, "mean_difference": 10.5, "mean_absolute_difference_as_percent_of_the_mean_size": 44.7, "mean_absolute_difference_in_changes_between_members_as_percent_of_their_mean_size": 75.2}}}, {"quantity": "the fall in the conductivity, as a mean over directions, at 300 K with 1e20 defects per cm³, in per cent", "methods_and_checks": ["Each value is from VASP's force constants in that method, our T-matrix for one defect, and phono3py's Boltzmann equation, with our own sum over the three lowest branches. HSE06 and PBEsol take part of their force constants from r²SCAN, so the three aren't independent. Scattering by free carriers is left out, and for dopants that give them the measured added resistivity is typically four times r²SCAN's. For other impurities r²SCAN's is typically off by a factor of 1.6, either way. Both missed our pass mark of 1.5. Defects nearly always lower the conductivity, so the tally of signs says little here."], "members": [{"member": "H", "note": "It's rough in every method, for a reason that its own record gives. In r²SCAN the guest has moved 1.0 Å off the site of the Ge that it replaces, so it isn't a plain substitution, and is more like an interstitial beside a vacancy.", "r²SCAN": 66.7, "HSE06": 62.7, "PBEsol": 73.4}, {"member": "Li", "r²SCAN": 57.1, "HSE06": 58.3, "PBEsol": 61.3}, {"member": "Na", "note": "It's rough in every method, for a reason that its own record gives. In r²SCAN the guest has moved 1.1 Å off the site of the Ge that it replaces, so it isn't a plain substitution, and is more like an interstitial beside a vacancy.", "r²SCAN": 61.4, "HSE06": 62.1, "PBEsol": 62.4}, {"member": "Cu", "r²SCAN": 34.5, "HSE06": 39.2, "PBEsol": 37.4}], "agreement": {"margin": 1.0, "all methods": {"on_each_member's_sign": {"agree": 4, "disagree": 0}, "on_each_pair's_order": {"agree": 5, "disagree": 0, "too_close_to_tell": 1}}, "HSE06 against r²SCAN": {"on_each_member's_sign": {"agree": 4, "disagree": 0}, "on_each_pair's_order": {"agree": 5, "disagree": 0, "too_close_to_tell": 1}, "mean_difference": 0.65, "mean_absolute_difference_as_percent_of_the_mean_size": 4.8, "mean_absolute_difference_in_changes_between_members_as_percent_of_their_mean_size": 26.4}, "PBEsol against r²SCAN": {"on_each_member's_sign": {"agree": 4, "disagree": 0}, "on_each_pair's_order": {"agree": 6, "disagree": 0}, "mean_difference": 3.7, "mean_absolute_difference_as_percent_of_the_mean_size": 6.7, "mean_absolute_difference_in_changes_between_members_as_percent_of_their_mean_size": 18.2}}}, {"quantity": "the guest's mean stiffness against being moved alone, as a change in per cent from that of the atom that it replaces", "methods_and_checks": ["Each value is from VASP's force constants in that method, our T-matrix for one defect, and phono3py's Boltzmann equation, with our own sum over the three lowest branches. HSE06 and PBEsol take part of their force constants from r²SCAN, so the three aren't independent. Scattering by free carriers is left out, and for dopants that give them the measured added resistivity is typically four times r²SCAN's. For other impurities r²SCAN's is typically off by a factor of 1.6, either way. Both missed our pass mark of 1.5."], "members": [{"member": "H", "note": "It's rough in every method, for a reason that its own record gives. In r²SCAN the guest has moved 1.0 Å off the site of the Ge that it replaces, so it isn't a plain substitution, and is more like an interstitial beside a vacancy.", "r²SCAN": -57.0, "HSE06": -57.0, "PBEsol": -62.0}, {"member": "Li", "r²SCAN": -48.0, "HSE06": -48.0, "PBEsol": -46.0}, {"member": "Na", "note": "It's rough in every method, for a reason that its own record gives. In r²SCAN the guest has moved 1.1 Å off the site of the Ge that it replaces, so it isn't a plain substitution, and is more like an interstitial beside a vacancy.", "r²SCAN": -71.0, "HSE06": -73.0, "PBEsol": -73.0}, {"member": "Cu", "r²SCAN": -17.0, "HSE06": -24.0, "PBEsol": -11.0}], "agreement": {"margin": 2.0, "all methods": {"on_each_member's_sign": {"agree": 4, "disagree": 0}, "on_each_pair's_order": {"agree": 6, "disagree": 0}}, "HSE06 against r²SCAN": {"on_each_member's_sign": {"agree": 4, "disagree": 0}, "on_each_pair's_order": {"agree": 6, "disagree": 0}, "mean_difference": -2.25, "mean_absolute_difference_as_percent_of_the_mean_size": 4.7, "mean_absolute_difference_in_changes_between_members_as_percent_of_their_mean_size": 13.5}, "PBEsol against r²SCAN": {"on_each_member's_sign": {"agree": 4, "disagree": 0}, "on_each_pair's_order": {"agree": 6, "disagree": 0}, "mean_difference": 0.25, "mean_absolute_difference_as_percent_of_the_mean_size": 7.8, "mean_absolute_difference_in_changes_between_members_as_percent_of_their_mean_size": 21.6}}}]}